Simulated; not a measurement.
{"material": "amorphous Sn₈Se₈₁S₁₁", "family": "infrared chalcogenide glasses", "design": {"base": "Se", "second": "Sn", "second_percent": 8, "third": "S", "third_percent": 11, "fourth": null, "fourth_percent": 0}, "nominal_atomic_percent": {"S": 11.0, "Se": 81.0, "Sn": 8.0}, "method": "One cell of this glass, which learned potentials quenched from the melt and DFT then relaxed. One cell's values scatter about the glass's. The melts were cooled under a load, which was chosen to bring six trial glasses near their measured densities. So fast a quench leaves more disorder than a real glass has, and the composition may really crystallise or unmix. VASP then calculated the cells in r²SCAN+rVV10 at one k-point, without spin. A cell counts as relaxed if no force is over 0.15 eV/Å. A learned potential proposes how the ions follow a strain or a field, and directions in which it slides are pinned. That can leave one cell's modulus a fifth too high. The moduli are Voigt's averages, an upper bound. Neighbours are counted within 0.4 Å of the sum of their covalent radii but not across four-membered rings, and their means are over the atoms. The mean bond length averages each kind of bond's median. The formation energy is from the elements' crystals and molecules, whose runs had their own cutoff and k-meshes, with no correction. The electrons' responses are plain r²SCAN's. The spectrum is of independent electrons on a finer mesh, with the empty bands raised by HSE06's shift. Tauc's line is fitted where α is 100,000 to 400,000 per cm. The index is at 1550 nm, from that spectrum alone. The index leaves out the defects' absorption, below the Tauc gap or under 0.25 eV in r²SCAN. A nearly gapless cell's index can be a fifth from the others'.", "check_against_measurements": {"summary": "Against measurements on chalcogenide films and glasses, this method's mean error, and its root-mean-square error in a change, were: density 3% low and 4% (32 cases, and 1 with no value); Young's modulus 14% low and 20% (32 cases); index 7% high and 11% (18 cases); dielectric constant κ 4% high and 24% (8 cases, and 2 with no value); Tauc gap 22% low and 29% (27 cases). Over amorphous materials of all sorts, they were 1% high and 2% for 50 bond lengths, and 1% high and 13% for 53 coordination numbers. Between like materials the Tauc gap did no better than predicting no change. There were too few cases to judge dielectric constant κ. No formation energy or thermal conductivity was compared.", "properties": {"density": {"bar": "met", "least_change_taken_as_resolved": "10%"}, "Young's modulus": {"bar": "missed, with an error in a change of 20%, against a bar of 13% and 44% for predicting no change", "least_change_taken_as_resolved": "22%"}, "refractive index": {"bar": "missed, with an error in a change of 11%, against a bar of 3.5% and 22% for predicting no change", "least_change_taken_as_resolved": "13%"}, "mean bond length": {"bar": "missed, with an error in a change of 2.7% among films, against a bar of 2% and 22% for predicting no change", "least_change_taken_as_resolved": "4%"}, "mean coordination number": {"bar": "missed, with an error in a change of 13% (15% among films), against a bar of 10% and 69% for predicting no change", "least_change_taken_as_resolved": "17%"}}, "failed": {"Tauc gap, between like materials": "an error in a change of 29%, against a bar of 9% and 24% for predicting no change"}}, "atoms_in_the_cell": {"S": 11, "Se": 81, "Sn": 8}, "density_g_per_cm3": 4.174, "youngs_modulus_gpa": 12.51, "mean_coordination": 2.2, "mean_bond_length_angstrom": 2.4, "formation_energy_ev_per_atom": 0.02, "static_dielectric_constant": 9.442, "refractive_index": 2.679, "tauc_gap_ev": 1.24, "bulk_modulus_gpa": 11.285, "shear_modulus_gpa": 4.756, "electronic_dielectric_constant": 7.117, "hse06_gap_between_levels_at_gamma_ev": 1.467, "failures": [], "structure_from_the_learned_potential": {"cubic_cell_side_angstrom": 14.566, "positions_angstrom": {"S": [[4.265, 6.553, 1.881], [7.181, 1.405, 4.862], [14.148, 14.01, 6.233], [14.264, 10.717, 12.781], [12.008, 4.601, 8.086], [12.699, 10.877, 5.894], [9.376, 4.986, 13.317], [7.231, 10.502, 5.593], [9.548, 6.834, 7.926], [8.181, 6.204, 4.427], [6.126, 13.072, 11.427]], "Se": [[8.94, 13.361, 6.903], [13.354, 1.957, 4.767], [9.595, 7.822, 4.283], [10.97, 7.375, 0.404], [9.152, 11.006, 6.572], [0.477, 4.642, 5.693], [1.55, 4.503, 14.114], [13.768, 11.815, 2.391], [9.766, 8.777, 13.591], [6.127, 3.208, 14.414], [13.467, 2.866, 8.08], [14.188, 1.155, 2.727], [13.536, 13.895, 11.972], [2.491, 13.42, 4.516], [7.916, 8.881, 1.568], [13.035, 4.252, 4.42], [2.667, 3.234, 8.816], [3.463, 6.273, 10.35], [3.623, 5.289, 8.15], [1.765, 11.675, 12.828], [6.106, 6.98, 4.73], [4.562, 10.855, 1.176], [5.727, 9.797, 7.007], [5.896, 7.381, 7.013], [11.198, 8.519, 11.657], [12.971, 8.355, 8.902], [8.289, 12.222, 0.063], [4.128, 3.228, 5.437], [4.072, 14.199, 14.122], [11.326, 14.435, 9.15], [2.617, 3.096, 3.497], [8.019, 11.178, 2.123], [7.079, 5.002, 10.261], [3.758, 1.919, 1.922], [11.288, 14.285, 14.536], [4.783, 12.632, 8.133], [1.286, 9.823, 5.575], [4.592, 6.895, 14.302], [0.051, 5.493, 12.59], [6.122, 0.642, 11.071], [11.895, 12.28, 9.865], [14.458, 8.778, 13.703], [1.234, 11.435, 8.605], [12.458, 4.105, 0.464], [8.926, 3.567, 2.218], [4.923, 0.228, 7.254], [11.137, 2.841, 1.957], [0.05, 0.683, 13.607], [2.943, 14.192, 1.639], [10.569, 12.099, 14.069], [7.704, 1.941, 0.999], [0.485, 6.961, 5.966], [4.214, 9.74, 11.496], [13.128, 1.224, 9.978], [6.191, 3.472, 4.494], [1.034, 7.504, 11.972], [0.453, 7.398, 8.31], [12.129, 9.162, 1.565], [10.932, 4.713, 11.815], [2.425, 9.976, 0.659], [8.376, 1.257, 11.562], [0.563, 3.682, 9.679], [13.145, 7.968, 3.254], [3.37, 9.435, 4.6], [5.569, 14.565, 4.953], [6.684, 12.203, 9.451], [12.286, 3.095, 12.924], [3.155, 3.587, 12.687], [7.028, 3.408, 8.568], [9.172, 2.472, 8.477], [8.337, 8.276, 9.092], [10.783, 7.814, 6.439], [9.943, 9.685, 10.097], [10.745, 14.335, 5.815], [2.643, 0.304, 10.295], [10.137, 14.3, 3.527], [3.759, 8.529, 9.605], [10.488, 3.639, 6.857], [1.709, 0.098, 6.344], [6.549, 9.584, 12.045], [0.395, 6.735, 2.381]], "Sn": [[5.932, 9.069, 14.493], [13.328, 10.844, 8.192], [7.624, 3.586, 12.356], [2.513, 8.205, 2.493], [2.467, 1.085, 12.727], [12.363, 13.949, 2.293], [0.12, 12.03, 4.812], [1.072, 12.9, 10.678]]}}, "structure_relaxed_by_dft": {"cubic_cell_side_angstrom": 14.523, "positions_angstrom": {"S": [[4.298, 6.45, 1.887], [7.146, 1.334, 4.689], [14.068, 13.989, 6.271], [14.223, 10.748, 12.836], [11.969, 4.494, 8.036], [12.682, 10.817, 5.909], [9.343, 5.04, 13.143], [7.252, 10.471, 5.602], [9.593, 6.692, 7.943], [8.174, 6.17, 4.494], [6.109, 13.102, 11.361]], "Se": [[8.96, 13.289, 6.917], [13.282, 1.943, 4.742], [9.554, 7.835, 4.368], [10.905, 7.358, 0.405], [9.161, 10.934, 6.639], [0.45, 4.622, 5.723], [1.468, 4.504, 14.081], [13.711, 11.809, 2.415], [9.719, 8.814, 13.576], [6.094, 3.201, 14.341], [13.511, 2.824, 8.006], [14.142, 1.177, 2.687], [13.518, 13.886, 11.932], [2.448, 13.45, 4.545], [7.827, 8.814, 1.6], [12.991, 4.271, 4.432], [2.653, 3.297, 8.793], [3.546, 6.333, 10.278], [3.598, 5.36, 8.088], [1.766, 11.768, 12.985], [6.111, 6.963, 4.755], [4.478, 10.757, 1.149], [5.752, 9.789, 7.008], [5.952, 7.371, 7.041], [11.251, 8.664, 11.701], [12.884, 8.325, 8.922], [8.214, 12.133, 0.057], [4.145, 3.19, 5.444], [4.154, 14.193, 14.067], [11.348, 14.403, 9.03], [2.516, 2.999, 3.555], [7.824, 11.12, 2.12], [6.997, 4.933, 10.124], [3.631, 1.933, 1.905], [11.189, 14.25, 14.467], [4.781, 12.634, 8.114], [1.25, 9.792, 5.505], [4.534, 6.793, 14.246], [0.034, 5.511, 12.502], [6.103, 0.717, 10.976], [11.846, 12.275, 9.873], [14.376, 8.765, 13.676], [1.227, 11.378, 8.669], [12.43, 4.133, 0.372], [8.921, 3.669, 2.115], [4.949, 0.263, 7.221], [11.124, 2.906, 1.905], [0.051, 0.729, 13.602], [3.045, 14.092, 1.64], [10.518, 12.009, 14.101], [7.748, 1.989, 0.915], [0.486, 6.947, 6.008], [4.183, 9.804, 11.488], [13.167, 1.184, 9.929], [6.147, 3.435, 4.403], [1.068, 7.533, 11.968], [0.427, 7.375, 8.349], [12.091, 9.109, 1.592], [10.89, 4.684, 11.65], [2.37, 9.781, 0.59], [8.373, 1.282, 11.509], [0.536, 3.725, 9.647], [13.075, 7.853, 3.258], [3.345, 9.4, 4.532], [5.539, 14.474, 4.899], [6.692, 12.187, 9.415], [12.231, 3.066, 12.814], [3.139, 3.588, 12.725], [7.014, 3.379, 8.38], [9.105, 2.365, 8.266], [8.397, 8.111, 9.184], [10.818, 7.692, 6.475], [9.934, 9.654, 10.046], [10.734, 14.262, 5.76], [2.636, 0.323, 10.293], [10.101, 14.314, 3.471], [3.728, 8.634, 9.57], [10.505, 3.543, 6.731], [1.696, 0.067, 6.477], [6.521, 9.576, 12.037], [0.396, 6.605, 2.413]], "Sn": [[5.863, 8.969, 14.457], [13.284, 10.808, 8.214], [7.581, 3.599, 12.269], [2.508, 8.079, 2.477], [2.465, 1.086, 12.729], [12.314, 13.94, 2.241], [0.133, 12.052, 4.821], [1.13, 12.844, 10.743]]}}, "run_times": ["melt and quench on a learned NEP in LAMMPS, and an anneal on PET-MAD-S 1.6, 6 runs (100 atoms): 973 to 1,183 s each on 4 vCPUs (AMD EPYC).", "r²SCAN+rVV10 relaxation in VASP, 6 runs (100 atoms): 685 to 1,681 s each on 16 vCPUs (AMD EPYC).", "r²SCAN response to a field in VASP, 3 runs (100 atoms): 3,205 to 6,266 s each on 16 vCPUs (AMD EPYC).", "r²SCAN+rVV10 force constants in VASP, 3 runs (100 atoms): 726 to 1,094 s each on 16 vCPUs (AMD EPYC).", "r²SCAN+rVV10 elastic constants in VASP, 6 runs (100 atoms): 1,009 to 1,788 s each on 16 vCPUs (AMD EPYC).", "HSE06 levels in VASP, 4 runs (100 atoms): 228 to 459 s each on 16 vCPUs (AMD EPYC).", "r²SCAN optical spectrum in VASP, 4 runs (100 atoms): 558 to 880 s each on 16 vCPUs (AMD EPYC).", "r²SCAN response to a field in VASP, with no result: 137 s on 16 vCPUs (AMD EPYC)."]}